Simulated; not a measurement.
{"formula": "Ca6ZrSe8", "space_group": "Fm-3m", "property": "dielectric response", "method": {"name": "r²SCAN perturbation theory for the field, and r²SCAN+rVV10 finite displacements for the vibrations, at 0 K", "program": "dft", "known_error": "In our tests against measurements, in r²SCAN, electronic permittivities over 5, in transition metals' compounds, were typically 16% too high (12 crystals), and static ones under 20 in those compounds were 13% off (10, mostly measured at room temperature)."}, "notes": ["The indices and the reflectance, at normal incidence, hold well below the gap and above the vibrations, and the polarisability is by Clausius and Mossotti's relation.", "Tensors have x along a and y in the plane of a and b, and a Born tensor is that of the atom at its site's listed position, with a row for each direction of the field. An element's sites are numbered in the structure's order.", "The listed frequencies are harmonic, at Γ and transverse, with each degenerate set given once. Stability away from Γ wasn't calculated.", "The remaining notes are on the crystal's structure and ground state.", "The gap in r²SCAN+rVV10 is typically 20 to 30% too narrow, by our tests."], "structure": {"cell": {"a": 11.72}, "sites": [["Ca", "24d", 0, 0.25, 0.25], ["Zr", "4a", 0, 0, 0], ["Se", "8c", 0.25, 0.25, 0.25], ["Se", "24e", 0.2331, 0, 0]], "relaxed_in": "r²SCAN+rVV10", "starting_structure": "a calculated one, made by putting other elements into a structure from the Materials Project or the Crystallography Open Database and relaxing it with the learned potential PET-OMat"}, "values": {"static_permittivity": 12.1, "electronic_permittivity": 5.4, "ionic_permittivity": 6.7, "refractive_index": 2.32, "principal_refractive_indices": [2.324, 2.324, 2.324], "birefringence": 0.0, "reflectance_below_the_gap": 0.159, "electronic_polarisability_Å3_per_formula_unit": 57.1, "static_permittivity_tensor": [[12.1, 0, 0], [0, 12.1, 0], [0, 0, 12.1]], "electronic_permittivity_tensor": [[5.4, 0, 0], [0, 5.4, 0], [0, 0, 5.4]], "born_charges_e": [{"site": "Ca", "mean": 2.33, "tensor": [[2.34, 0, 0], [0, 2.32, 1.02], [0, 1.02, 2.32]]}, {"site": "Zr", "mean": 4.46}, {"site": "Se1", "mean": -2.26}, {"site": "Se2", "mean": -2.32, "tensor": [[-2.62, 0, 0], [0, -2.17, 0], [0, 0, -2.17]]}], "infrared_active_frequencies_cm-1": [84, 118, 148, 196, 210, 251], "permittivity_that_each_adds": [0.01, 0.34, 2.64, 3.71, 0.0, 0.0], "other_optical_frequencies_cm-1": [78, 130, 133, 134, 156, 168, 169, 176, 197, 267], "highest_polar_longitudinal_frequency_cm-1": 269}, "ground_state": {"method": "r²SCAN+rVV10", "program": "dft", "energy_above_hull_meV_per_atom": 12, "magnetic_order": "none"}, "notes_on_the_results": {"notes": ["Of the 6.70 that the ions add to the mean permittivity, 3.71 comes from the vibration at 196 cm⁻¹ (kinetic energy 63% Ca and 37% Se) and 2.64 from that at 148 cm⁻¹ (55% Se, 23% Zr and 22% Ca). The lowest vibration that adds 0.1 or more is at 118 cm⁻¹ (54% Se, 29% Ca and 16% Zr), and adds 0.34. The polar vibrations' mean frequency, weighted by what each adds and taken over inverse squares, is 166 cm⁻¹.", "The lowest optical vibration's kinetic energy is 64% Se and 36% Ca, and the highest one's 100% Ca.", "The structure's symmetry forbids piezoelectricity."]}, "run_times": {"this_property": ["r²SCAN+rVV10 finite-difference Γ-point phonons with their ground state (15 atoms, 4×4×4 k-mesh): 39 s on 16 vCPUs (AMD EPYC).", "r²SCAN DFPT permittivity and Born charges with their ground state (15 atoms, 4×4×4 k-mesh, further k-points of its own for the field's response): 17 s on 16 vCPUs (AMD EPYC).", "Together these used 15 vCPU-minutes."]}}